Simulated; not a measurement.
{"formula": "CoB", "space_group": "I4_1/amd", "property": "magnetic ordering temperature, exchange couplings and magnons", "method": {"name": "r²SCAN linear response, with a classical Monte Carlo", "program": "The DFT code and UppASD 6.0.2"}, "notes": ["The spins are turned slightly, with all the electrons free to relax, and the energy is mapped on E = −Σ J e·e over pairs of unit vectors, so a positive J favours parallel spins.", "The model leaves out anisotropy, which can hold a collinear order against a small gain.", "The Curie–Weiss temperature is much rougher than an ordering temperature, and can have the wrong sign where couplings compete.", "A coupling's neighbours are the number of such pairs that an atom of its first site has, on average.", "The remaining notes are on the crystal's structure and ground state.", "r²SCAN puts the magnetic metals Cr, Fe and Co too low in energy beside many of their compounds, so one that has been made can seem unstable, most of all where that element is among its competing phases."], "caution": "Some of these results are doubtful; see the notes after them.", "values": {"curie_temperature_K": null, "mean_field_temperature_K": null, "curie_weiss_temperature_K": 61, "model_keeps_the_order": false, "magnon_bandwidth_meV": null, "mean_spins_with_what_they_induce_μB": {"Co": 0.32}, "chief_couplings": [{"pair": "Co–Co", "distance_Å": 2.47, "neighbours": 2, "J_meV": 5.27}, {"pair": "Co–Co", "distance_Å": 2.6, "neighbours": 4, "J_meV": -0.16}, {"pair": "Co–Co", "distance_Å": 2.93, "neighbours": 2, "J_meV": -2.54}, {"pair": "Co–Co", "distance_Å": 2.93, "neighbours": 2, "J_meV": 2.23}, {"pair": "Co–Co", "distance_Å": 3.84, "neighbours": 4, "J_meV": -0.3}, {"pair": "Co–Co", "distance_Å": 3.86, "neighbours": 4, "J_meV": -0.29}, {"pair": "Co–Co", "distance_Å": 4.15, "neighbours": 4, "J_meV": -0.57}, {"pair": "Co–Co", "distance_Å": 4.84, "neighbours": 8, "J_meV": 0.91}, {"pair": "Co–Co", "distance_Å": 4.9, "neighbours": 8, "J_meV": 0.28}, {"pair": "Co–Co", "distance_Å": 6.77, "neighbours": 2, "J_meV": 0.71}]}, "structure": {"origin_choice": 2, "cell": {"a": 2.933, "c": 14.265}, "sites": [["Co", "8e", 0, 0.25, 0.0698], ["B", "8e", 0, 0.25, 0.2135]], "relaxed_in": "r²SCAN", "starting_structure": "a guess, made by putting other elements into another crystal's structure, and relaxing or resizing it with learned potentials"}, "ground_state": {"method": "r²SCAN", "program": "dft", "energy_above_hull_meV_per_atom": 36, "magnetic_order": "ferromagnetic", "kind_of_order_is_decided_in_this_method": false}, "notes_on_the_results": {"notes": ["In this calculation it is a metal.", "All of one atom's couplings add up to: Co +15.8 meV. The model fades them out between 12 and 24 Å, and each sum is of the faded ones, though the chief couplings are given whole.", "Cooled in UppASD, the model ends in a spiral or canted state, 2.9 meV per spin below this order. That gain is 26.6% of the cooled state's energy. In that state the Co–Co pairs at 2.93 Å that are parallel in this order have a mean cosine of −0.02, and the Co–Co pairs at 4.84 Å that are parallel in this order have a mean cosine of +0.14.", "In a classical Monte Carlo (UppASD) the cooled state orders at 30 K, against 84 K in mean field. Since that state isn't the collinear order that was calculated, neither of its temperatures is given as a value. Couplings from small turns may not hold so far from the calculated order, so they suggest only that turning some spins would lower it. Moments this small change their size as they turn, which the model leaves out, so the temperatures may be wrong by a factor of two or more.", "The response is on a k-mesh of 1,600 points, with a smearing of 0.1 eV.", "A metal's distant couplings converge slowly. In our test on 142 metals of up to 16 atoms, by the force theorem, a k-mesh 1.5 times as fine, with the couplings faded out by 36 Å, changed the mean-field temperature by a median 1%. It changed those stiffnesses and magnon speeds that we would give as values by a median 3%, and one in ten by over 14%, and it reversed the order's stability against small turns in 9 of the metals.", "The remaining notes are on the crystal's structure and ground state.", "The crystal lies 36 meV per atom above another structure of this formula, a measured one (COD 9008945) in space group Pnma.", "The magnetic order is undecided, since the lowest states are too close to rank with confidence. DFT often gives a metal weak moments that the real one lacks, so this one's may not be real."]}, "run_times": {"this_property": ["r²SCAN single point (8 atoms, 243 k-points, spin-polarised, light settings): 7 s on 4 vCPUs (AMD EPYC).", "r²SCAN single point with exchange couplings (8 atoms, 1,600 k-points, spin-polarised): 13 min on 4 vCPUs (Intel Xeon).", "UppASD, classical Heisenberg Monte Carlo temperature scan with the model's ground state (4 spins and 7,564 couplings per cell, supercells of some thousands of spins): 17 min on 4 vCPUs (AMD EPYC).", "Together these used 2.0 vCPU-hours."]}}